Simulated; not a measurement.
{"formula": "NaPuMo2O8", "space_group": "I-4", "property": "Bader charges", "method": {"name": "r²SCAN+U (U = 1 eV on Pu and 2.7 eV on Mo), with Bader's analysis of the density", "program": "our DFT code", "known_error": "In our tests on over 100 crystals, our DFT code's and VASP's mean charges of an element differed by 0.01 e in the median, and by about 0.3 e at most, in perchlorates, where our DFT code's match a calculation with all the electrons."}, "notes": ["A Bader charge is not an oxidation state: in a salt it's usually smaller, and in an alloy it also counts how the atoms share the space.", "Our own script averages the atoms' charges, and gives any maximum of the density on a bond between two like atoms of a non-metal or metalloid to those atoms.", "The values leave out spin–orbit coupling.", "The remaining notes are on the crystal's structure and ground state.", "With spin–orbit coupling a gap in r²SCAN+U is usually too narrow, so it needn't be nearer the real one than the gap without.", "r²SCAN+U can choose the wrong magnetic order, or give one to a crystal that really has none."], "caution": "The crystal's structure or ground state is in some doubt; see the notes after the results.", "values": {"mean_charges_e": {"Na": 0.9, "Pu": 2.29, "Mo": 2.79, "O": -1.1}, "mean_basin_volumes_Å3": {"Na": 8.3, "Pu": 17.4, "Mo": 9.7, "O": 14.3}}, "structure": {"cell": {"a": 5.285, "c": 11.423}, "sites": [["Na", "2a", 0, 0, 0], ["Pu", "2c", 0, 0.5, 0.25], ["Mo", "2b", 0, 0, 0.5], ["Mo", "2d", 0, 0.5, 0.75], ["O", "8g", 0.1453, 0.2372, 0.4124], ["O", "8g", 0.1543, 0.7398, 0.8328]], "relaxed_in": "r²SCAN+U (U = 1 eV on Pu and 2.7 eV on Mo)", "starting_structure": "a calculated one from the Open Quantum Materials Database"}, "ground_state": {"method": "r²SCAN+U", "program": "our DFT code", "energy_above_hull_meV_per_atom": 0, "magnetic_order": "ferromagnetic", "kind_of_order_is_decided_in_this_method": false}, "notes_on_the_results": {"notes": ["The remaining notes are on the crystal's structure and ground state.", "The ground state's moments on plutonium are the spins alone, without the orbital moments that spin–orbit coupling brings. The real moments on plutonium, and their order, may be quite different, or they may vanish.", "The magnetic order is undecided, since the lowest states are too close to rank with confidence.", "The gap depends on the order: in r²SCAN+U and on the same k-points, another state, with opposed spins and no net moment, has a gap that is 0.14 eV wider.", "An order of the f orbitals strains the crystal by up to 0.2% and shifts atoms by up to 0.02 Å, which is averaged out in the structure that is given."]}, "run_times": {"this_property": ["Our DFT code, r²SCAN+U single point with Bader charges (12 atoms, 256 k-points, spin-polarised): 94 s on 16 vCPUs (Intel Xeon)."]}}